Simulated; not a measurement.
{"title": "Dissociative adsorption, on bare monoclinic ZrO₂(-111): SiH(NMe₂)₃ dissociates at its bond to NMe₂", "sort": "dissociative adsorption", "process": "Steps of this sort occur in chemical vapour and atomic layer deposition. These molecules and this surface are one of many combinations that were calculated for comparison, and need not be a working process.", "equation": "SiH(NMe₂)₃ → SiH(NMe₂)₂* + NMe₂*", "notation": "A star marks what is bound to the surface. NMe₂ is dimethylamido.", "surface": "bare monoclinic ZrO₂(-111)", "molecules": ["SiH(NMe₂)₃, tris(dimethylamino)silane (3DMAS)"], "series": [{"series": "on several surfaces: SiH(NMe₂)₃ dissociates at its bond to NMe₂", "what_changes": "the surface", "here": "bare monoclinic ZrO₂(-111)"}, {"series": "on bare monoclinic ZrO₂(-111): a precursor of Si dissociates at its bond to NMe₂", "what_changes": "the rest of the precursor", "here": "SiH(NMe₂)₃"}], "method": {"slab": "The slab was cut from the bulk crystal, with 3 trilayers, of which the lowest is held. Its back is bare and relaxed. The cell has r²SCAN+rVV10's own lattice constants. For this record DFT relaxed all but the 36 held atoms of the slab's 108 (Zr₃₆O₇₂), in a periodic cell of 11.97 by 12.18 Å at 114° (1.33 nm²) that is 27.5 Å high. Any DFT that went into making the slab beforehand, as for its lattice constants, was done in our DFT code, another plane-wave PAW code.", "dft": "Plane-wave PAW DFT in VASP 6.6.1, with a cutoff of 500 eV, the Γ point alone, Gaussian smearing of 0.01 eV and a dipole correction. Each gas is one molecule in a box, at the same cutoff. The PAW datasets are VASP's C_GW_new, H_GW, N_GW_new, O_GW_new, Si and Zr_sv_GW, whose projectors are applied in real space on slabs. Structures were converged on r²SCAN+rVV10's own forces, to 0.03 eV/Å unless a doubt says otherwise, by our optimiser, in which a learned potential only chooses the next point. Each energy is then a single point from a fresh start, with its total moment held at a whole number. Where a closed shell on a slab had orbitals that polarise easily, or a narrow gap, a start with opposed moments was tried too, and a triplet if that won, if the gap was narrow or, in r²SCAN+rVV10, if one atom had filled and empty levels close together. A molecule with a small gap was tried at other total moments. Other methods began from r²SCAN+rVV10's moments, and on a slab kept an open shell's total. The lowest state is given, and that search can miss a lower one. The values in HSE06-D3(BJ), rev-vdW-DF2 and RPBE are such single points on r²SCAN+rVV10's structures, and not those methods' own minima or saddles. RPBE has no dispersion term, so can put a state that dispersion binds, as it does a large adsorbed molecule, far too high. Short launches in RPBE start each run, seed its spins, and print the charges of r²SCAN+rVV10's orbitals, which they then hold still. Their energies and forces, of which VASP can warn, aren't used.", "search": "Paths were searched with the potential PET-MAD (PET-MAD-S 1.6, learned from r²SCAN without spin), with D3(BJ) added. From 16 choices of reacting atoms it relaxed 223 poses with the bonds half made, tried to climb from 33 of them to saddles, and drove the bonds from 20 other starts, and found 16 paths, repeats included. The choices were of these sorts: with the molecule's Si brought to an O atom bonded to two Zr, and its N to a Zr atom bonded to six O, across the bond between those; with the molecule's Si brought to an O atom bonded to two Zr, and its N to a Zr atom bonded to six O; with the molecule's Si brought to an O atom bonded to three Zr, and its N to a Zr atom bonded to six O, across the bond between those; with the molecule's Si brought to an O atom bonded to three Zr, and its N to a Zr atom bonded to six O; with the molecule's Si brought to an O atom bonded to four Zr, and its N to a Zr atom bonded to six O; with the molecule's Si brought to an O atom bonded to four Zr, and its N to a Zr atom bonded to six O, across the bond between those. A second learned potential made 186 further searches for saddles and relaxed 200 poses of the adsorbed gas. The path that is given began as the second potential's proposal. 3 of the lowest paths were then tried in DFT. The record gives one that runs downhill from the gas if there is one, and otherwise the lowest, preferring those without side reactions. A lower path, or another reaction altogether, may exist. Any barrier between the gas and the path's start wasn't searched for in DFT."}, "known_errors": ["This sort of step missed our check against measurements. Against 2 measured activation energies of water's and methanol's sticking on Si(001), with zero-point terms added, r²SCAN+rVV10 was off by 0.45 eV on average (123% of their mean size), and too low in each. On the same structures the error was 0.27 eV (74%) in HSE06-D3(BJ), 0.33 eV (92%) in rev-vdW-DF2, 0.15 eV (40%) in RPBE. An apparent activation energy of sticking is only a rough measure of the saddle's energy from the gas. No precursor was checked. These checks, and any counts of repeated searches, are from calculations in our DFT code, another code. On our DFT code's structures for 81 cases, VASP's barriers and energies differed from that code's by a mean 0.016 eV in r²SCAN+rVV10 (1.4% of their mean size), by 0.009 eV or less in HSE06-D3(BJ) and RPBE (under 1%), and by 0.031 eV in rev-vdW-DF2 (3%). In the 38 quickest of 64 cases that were repeated whole, r²SCAN+rVV10's values differed by a median 0.013 eV (1%). But three of those searches ended with another path or site, and had values up to fourfold, or 1.5 eV, apart.", "In 97 random steps of this kind, searched with one potential, a second search with twice the tries found a path more than 0.1 eV lower, or one with no barrier, in 16, where barriers averaged 0.9 eV. Three slower ones hadn't ended, and neither search can find a mechanism that wasn't among its routes.", "In our DFT code, a finer k-mesh moved barriers and reaction energies by under 0.01 eV on average (under 1%), and by 0.17 eV at most.", "Energies are electronic ones, extrapolated to no smearing, with no zero-point, thermal or entropy terms and no spin–orbit coupling. They hold for this slab and coverage, and the slab's size wasn't varied for this case."], "reacting_bonds": {"site_and_mechanism": "with the molecule's Si brought to an O atom bonded to two Zr, and its N to a Zr atom bonded to six O, across the bond between those", "bonds_to_form": ["Si109–O107", "N112–Zr97"], "bonds_to_break": ["Si109–N112"], "bonds_free_to_break_or_stay": ["O107–Zr97"]}, "outcome": "No barrier was found along this path. DFT followed it downhill to the reacted state. It starts 1.65 eV below the reactants apart, with the gas's nearest atom 1.7 Å from one of the surface's. That took a rough scan of the bonds' lengths out of a shallow minimum, which rose by no more than 0.01 eV. The gas can also stay whole, as the adsorbed complex, and the barrier from that is unknown.", "values": [{"quantity": "barrier from the path's start to its end", "definition": "No saddle was found, in r²SCAN+rVV10. The other methods didn't test that.", "eV": {"r²SCAN+rVV10": 0.0}}, {"quantity": "adsorption energy", "definition": "The energy of the adsorbed complex less that of the reactants apart. It's negative where the gas binds, before it reacts. Only places near the reacting sites were searched.", "eV": {"r²SCAN+rVV10": -1.81, "HSE06-D3(BJ)": -2.1, "rev-vdW-DF2": -1.54, "RPBE": 0.78}, "agreement": "The slab's 3 methods with dispersion agree on the sign, and span 0.56 eV, or 31% of r²SCAN+rVV10's value. RPBE, without dispersion, has the opposite sign to r²SCAN+rVV10."}, {"quantity": "reaction energy", "definition": "The energy of the path's end less that of the reactants apart. It's negative where the step releases energy. The product is the minimum in which this path ends, and may not be the lowest.", "eV": {"r²SCAN+rVV10": -1.98, "HSE06-D3(BJ)": -2.2, "rev-vdW-DF2": -1.66, "RPBE": 0.62}, "agreement": "The slab's 3 methods with dispersion agree on the sign, and span 0.54 eV, or 27% of r²SCAN+rVV10's value. RPBE, without dispersion, has the opposite sign to r²SCAN+rVV10."}, {"quantity": "reaction energy to the lowest product found", "definition": "The same equation's energy, to the lowest product of a separate search over sites and conformers, which a learned potential proposed and DFT relaxed. No path to that product was calculated. This case's series take this value. Its route or site, before it relaxed: with the molecule's Si brought to an O atom bonded to two Zr, and its N to a Zr atom bonded to six O. In it Zr92 is bonded to N112, O104, O85, O95, O80, O102 and O71; O107 is bonded to Si109, Zr83 and Zr97; Si109 is bonded to H110, O107, N121 and N130; N112 is bonded to C113, C111 and Zr92.", "eV": {"r²SCAN+rVV10": -2.33, "HSE06-D3(BJ)": -2.61, "rev-vdW-DF2": -2.07, "RPBE": -0.29}, "agreement": "The slab's 3 methods with dispersion agree on the sign, and span 0.54 eV, or 23% of r²SCAN+rVV10's value. RPBE, without dispersion, has the same sign as r²SCAN+rVV10."}], "notes": ["HSE06-D3(BJ)'s exact exchange is on VASP's coarser grid (PRECFOCK = Fast). "], "states": {"about": "All of these are r²SCAN+rVV10's, unless a key names another method. An atom's number is its place in the cell, and a bonded neighbour is any atom within about 1.3 times the sum of the covalent radii, which at a saddle can be a mere contact. Energies count from the surface before the step, with any arriving gas far away. Stiff vibrations are the harmonic ones above 1300 cm⁻¹, of the atoms around the reacting bonds alone. A slab's gap and edges are those of the whole thin slab at its k-points, surface states and underside included, so they aren't the material's own. Where a molecule has no bound empty level, its LUMO is a state of its box. The dipole is the whole cell's, and is positive where its positive end is on top. Bader's charges are from VASP's smooth valence density, in basins that critic2 found, and in tests lay up to 0.23 e from those of our DFT code (about 6% of Si's, and 10% of H's). ", "in_order": [{"state": "the surface before the step", "is": "a minimum", "lengths_Å": {"O107–Zr97": 1.98}, "bonded_neighbours_Å": {"Zr97": "O107 1.98, O73 2.00, O94 2.13, O76 2.26, O103 2.27, O100 2.28", "O107": "Zr97 1.98, Zr83 1.98"}, "bader_charges_e": {"Zr97": 2.64, "O107": -1.21}, "gap_eV": {"r²SCAN+rVV10": 4.16, "HSE06-D3(BJ)": 5.25}, "band_edges_from_the_vacuum_eV": {"r²SCAN+rVV10": {"highest_filled": -6.88, "lowest_empty": -2.72}, "HSE06-D3(BJ)": {"highest_filled": -7.57, "lowest_empty": -2.32}}, "dipole_e_Å": 0.0}, {"state": "the arriving gas", "is": "a molecule of SiC₆H₁₉N₃", "lengths_Å": {"Si109–N112": 1.71}, "stiff_vibrations_per_cm": [2168], "bonded_neighbours_Å": {"Si109": "H110 1.49, N112 1.71, N130 1.72, N121 1.72", "N112": "C113 1.45, C111 1.45, Si109 1.71"}, "bader_charges_e": {"Si109": 2.98, "N112": -1.55}, "homo_lumo_gap_eV": {"r²SCAN+rVV10": 4.68, "HSE06-D3(BJ)": 5.06}}, {"state": "the adsorbed complex", "is": "a minimum off the path, the lowest that was found with the gas whole, which may lie at another site", "energy_eV": -1.81, "lengths_Å": {"Si109–N112": 1.85, "Si109–O102": 1.81, "N112–Zr99": 2.48}, "stiff_vibrations_per_cm": [1498, 1819], "bonded_neighbours_Å": {"Zr99": "O106 2.01, O75 2.08, O96 2.08, O105 2.24, O78 2.29, O102 2.35, N112 2.48", "O102": "Si109 1.81, Zr89 2.24, Zr92 2.25, Zr99 2.35", "Si109": "H110 1.57, N130 1.77, N112 1.85, N121 1.85, O102 1.81", "N112": "C113 1.48, C111 1.49, Si109 1.85, Zr99 2.48"}, "bader_charges_e": {"Zr99": 2.64, "O102": -1.48, "Si109": 3.02, "N112": -1.46, "sum over the atoms from the gas": 0.17}, "gap_eV": {"r²SCAN+rVV10": 2.7, "HSE06-D3(BJ)": 3.74}, "dipole_e_Å": 0.49, "other_bonds_since_the_reactants": "Zr89–H110, Zr92–N121, Zr99–N112 and O102–Si109 formed"}, {"state": "the path's start", "is": "a minimum", "energy_eV": -1.65, "lengths_Å": {"Si109–O107": 1.68, "N112–Zr97": 2.36, "Si109–N112": 2.17, "O107–Zr97": 2.23}, "other_bonds_since_the_reactants": "Zr89–N121 formed"}, {"state": "the path's end", "is": "a minimum", "energy_eV": -1.98, "lengths_Å": {"Si109–O107": 1.63, "N112–Zr97": 2.13, "Si109–N112": 3.47, "O107–Zr97": 2.36}, "stiff_vibrations_per_cm": [2210], "bonded_neighbours_Å": {"Zr97": "O94 2.10, O76 2.19, O73 2.20, O103 2.20, O100 2.32, O107 2.36, N112 2.13", "O107": "Si109 1.63, Zr83 2.19, Zr97 2.36", "Si109": "H110 1.48, O107 1.63, N130 1.70, N121 1.80", "N112": "C113 1.45, C111 1.46, Zr97 2.13"}, "bader_charges_e": {"Zr97": 2.63, "O107": -1.53, "Si109": 3.01, "N112": -1.28, "sum over the atoms from the gas": 0.27}, "gap_eV": {"r²SCAN+rVV10": 2.51, "HSE06-D3(BJ)": 3.42}, "dipole_e_Å": 0.52, "other_bonds_since_the_reactants": "Zr89–N121 formed"}]}, "structures": {"about": "Positions in Å of the reacting groups and the atoms that hold them, with the vacuum along +z. The slab is periodic in its plane, so two bonded atoms may be printed a cell apart. The minima and saddles are r²SCAN+rVV10's.", "the path's start": "O73 0.37 9.99 12.41; O76 -2.39 11.05 12.70; Zr83 2.17 9.16 13.25; Zr89 2.68 13.15 13.51; O94 0.66 12.57 13.58; Zr97 -0.60 11.00 14.00; O100 -1.75 9.04 14.28; O103 -1.70 12.90 14.34; O107 1.32 10.24 14.83; Si109 1.82 11.18 16.13; H110 3.28 11.02 15.71; C111 -0.53 9.73 16.89; N112 -0.34 11.09 16.34; C113 -1.34 11.90 17.06; H114 -0.31 9.71 17.96; H115 0.11 9.00 16.39; H116 -1.58 9.41 16.76; H117 -1.36 12.95 16.76; H118 -1.20 11.84 18.15; H119 -2.35 11.51 16.86; C120 1.00 13.93 16.31; N121 2.08 13.01 15.93; C122 3.25 13.42 16.74; H123 0.07 13.64 15.81; H124 1.26 14.97 16.08; H125 0.78 13.86 17.39; H126 3.54 14.44 16.48; H127 4.09 12.75 16.55; H128 3.01 13.40 17.81; C129 1.50 11.16 18.95; N130 2.13 10.65 17.75; C131 3.26 9.80 18.05; H132 0.70 11.86 18.70; H133 2.23 11.69 19.58; H134 1.07 10.35 19.57; H135 2.95 8.93 18.65; H136 3.72 9.44 17.13; H137 4.03 10.34 18.63", "the path's end": "O73 0.39 9.98 12.45; O76 -2.39 11.06 12.71; Zr83 2.16 9.17 13.27; Zr89 2.67 13.15 13.48; O94 0.67 12.59 13.63; Zr97 -0.67 11.03 14.07; O100 -1.72 8.96 14.15; O103 -1.70 12.95 14.32; O107 1.40 10.34 14.97; Si109 2.25 11.10 16.14; H110 3.69 10.84 15.92; C111 -1.02 9.61 16.79; N112 -1.21 10.88 16.12; C113 -2.19 11.66 16.87; H114 -0.77 9.75 17.85; H115 -0.22 9.03 16.33; H116 -1.94 8.99 16.77; H117 -2.35 12.64 16.44; H118 -1.87 11.78 17.92; H119 -3.17 11.15 16.91; C120 0.98 13.61 16.37; N121 2.22 12.89 15.96; C122 3.33 13.49 16.73; H123 0.09 13.06 16.07; H124 1.00 14.63 15.95; H125 0.95 13.72 17.46; H126 3.41 14.56 16.48; H127 4.27 13.00 16.49; H128 3.15 13.42 17.81; C129 1.14 11.26 18.75; N130 1.98 10.63 17.76; C131 2.70 9.47 18.26; H132 0.36 11.86 18.28; H133 1.72 11.90 19.44; H134 0.64 10.50 19.36; H135 2.01 8.68 18.57; H136 3.36 9.06 17.49; H137 3.32 9.73 19.13"}, "run_times": ["search for the step's paths with the learned potential PET-MAD and D3(BJ) (137 atoms): 9,122 s on 16 vCPUs (AMD EPYC).", "first guesses at the step's saddles with the learned potential PET-MAD and D3(BJ) (137 atoms): 453 s on 16 vCPUs (AMD EPYC).", "searches for saddles and their ends with a learned potential, and not DFT, 3 runs (137 atoms): 53 to 557 s each on one shared H100.", "turning groups about their bonds, with no energies: 3 s on 4 vCPUs (AMD EPYC).", "relaxations with a learned potential, and not DFT, 2 runs (137 atoms): 64 to 82 s each on one shared H100.", "checks of the proposed structures with the learned potential PET-MAD and D3(BJ), 2 runs (137 atoms): 52 to 3,054 s each on 8 vCPUs (AMD EPYC, Intel Xeon).", "r²SCAN+rVV10 relaxation in VASP, with the learned potential PET-MAD choosing the steps, 9 runs (108 to 137 atoms): 532 to 1,237 s each on 32 vCPUs (AMD EPYC, Intel Xeon).", "r²SCAN+rVV10 single point in VASP, after a rough start in RPBE, 11 runs (108 to 137 atoms): 321 to 571 s each on 32 vCPUs (AMD EPYC, Intel Xeon).", "r²SCAN+rVV10 relaxation of a molecule in VASP, with the learned potential PET-MAD choosing the steps (29 atoms): 1,168 s on 8 vCPUs (AMD EPYC).", "r²SCAN+rVV10 single point of a molecule in VASP, after a rough start in RPBE (29 atoms): 243 s on 8 vCPUs (Intel Xeon).", "r²SCAN+rVV10 search for saddles and their ends in VASP, with the learned potential PET-MAD choosing the steps (137 atoms): 9,041 s on 32 vCPUs (AMD EPYC).", "search for the lowest product with the learned potential PET-MAD and D3(BJ) (137 atoms): 642 s on 16 vCPUs (Intel Xeon).", "rev-vdW-DF2 single point in VASP, after a rough start in RPBE, 4 runs (108 to 137 atoms): 338 to 473 s each on 16 vCPUs (AMD EPYC, Intel Xeon).", "RPBE single point in VASP, after a rough start in RPBE, 4 runs (108 to 137 atoms): 245 to 357 s each on 16 vCPUs (AMD EPYC).", "HSE06-D3(BJ) single point in VASP, after a rough start in RPBE, 4 runs (108 to 137 atoms): 949 to 1,561 s each on 32 vCPUs (AMD EPYC).", "rev-vdW-DF2 single point of a molecule in VASP, after a rough start in RPBE (29 atoms): 4,608 s on 8 vCPUs (AMD EPYC).", "RPBE single point of a molecule in VASP, after a rough start in RPBE (29 atoms): 1,524 s on 8 vCPUs (AMD EPYC).", "HSE06-D3(BJ) single point of a molecule in VASP, after a rough start in RPBE (29 atoms): 166 s on 8 vCPUs (Intel Xeon).", "r²SCAN+rVV10 force constants by finite differences in VASP, 3 runs (108 to 137 atoms): 5,940 to 15,157 s each on 32 vCPUs (AMD EPYC, Intel Xeon).", "r²SCAN+rVV10 force constants by finite differences in VASP (29 atoms): 3,710 s on 8 vCPUs (AMD EPYC)."]}